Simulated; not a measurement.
{"formula": "Ag15AuIn4", "space_group": "P4/mmm", "property": "electric field gradients and quadrupole couplings", "method": {"name": "r²SCAN", "program": "dft", "known_error": "These runs use's own PAW data, which differ from the ground state's."}, "notes": ["The gradients are for atoms at rest. Vzz is the tensor's principal value of largest size. A coupling is the size of eQVzz/h, for the isotope's tabulated quadrupole moment Q (Stone, IAEA, INDC(NDS)-0833, 2021). A site's number counts its element's sites in the structure's order.", "Spin–orbit coupling is left out, which can move the gradients at and beside Au and In. In our tests it moved some heavy elements' by next to nothing, and Bi's in Bi₂Se₃ by over half."], "caution": "Some of these results are doubtful; see the notes after them.", "structure": {"cell": {"a": 4.174, "c": 20.84}, "sites": [["Ag", "1a", 0, 0, 0], ["Ag", "2e", 0, 0.5, 0.5], ["Ag", "2g", 0, 0, 0.1972], ["Ag", "2g", 0, 0, 0.3988], ["Ag", "4i", 0, 0.5, 0.0965], ["Ag", "4i", 0, 0.5, 0.2976], ["Au", "1c", 0.5, 0.5, 0], ["In", "2h", 0.5, 0.5, 0.1959], ["In", "2h", 0.5, 0.5, 0.3987]], "relaxed_in": "r²SCAN", "starting_structure": "a calculated one from the Alexandria database"}, "values": {"sites": {"Ag1": {"Vzz_1e21_V_per_m2": 1.76, "asymmetry": 0.0}, "Ag2": {"Vzz_1e21_V_per_m2": -2.95, "asymmetry": 0.03}, "Ag3": {"Vzz_1e21_V_per_m2": -2.96, "asymmetry": 0.0}, "Ag4": {"Vzz_1e21_V_per_m2": -3.27, "asymmetry": 0.0}, "Ag5": {"Vzz_1e21_V_per_m2": null}, "Ag6": {"Vzz_1e21_V_per_m2": -3.0, "asymmetry": 0.08}, "Au": {"Vzz_1e21_V_per_m2": 2.1, "asymmetry": 0.0, "Vzz_axis": "along c", "isotope": "197Au", "quadrupole_coupling_size_MHz": 27.8, "highest_NQR_line_MHz": 13.9}, "In1": {"Vzz_1e21_V_per_m2": -0.05, "asymmetry": 0.0, "isotope": "115In", "quadrupole_coupling_size_MHz": 0.934, "highest_NQR_line_MHz": 0.156}, "In2": {"Vzz_1e21_V_per_m2": null}}}, "ground_state": {"method": "r²SCAN", "program": "dft", "energy_above_hull_meV_per_atom": 27, "magnetic_order": "none"}, "notes_on_the_results": {"notes": ["In 10²¹ V/m², Vzz comes out as −0.73 (asymmetry 0.59) at Ag5 and −0.49 (asymmetry 0.00) at In2. That isn't given as a value, since it changes much with the k-points.", "At Au, a coarser mesh of k-points changes the gradient by 13%.", "By Löwdin's projections in the DFT code, Au's d orbitals hold 9.80 electrons, and dxy + dx²−y² − (dxz + dyz)/2 − dz² is +0.01, with z along the axis of Vzz. These counts move charge from anions to cations, so they compare only between sites with like neighbours, and to about 0.03 electron. A positive imbalance makes Vzz more positive, but uneven p orbitals, which aren't counted, often outweigh it.", "The gradient at Au is less sure than the known error says. Those of linear gold(I) were 11 to 38% too small, and those of square-planar gold(III) up to 1.9 mm/s off, most of all where the measured one is near zero.", "At Ag1, Ag2, Ag3, Ag4, Ag6 and In1, a coarser mesh of k-points may change the gradient by up to a quarter, or by 0.04 × 10²¹ V/m² where it is small."]}, "run_times": {"this_property": ["r²SCAN single point with electric field gradients (20 atoms, 484 k-points): 54 s on 4 vCPUs (Intel Xeon).", "r²SCAN single point with electric field gradients on a coarser k-mesh as a check (20 atoms, 288 k-points): 43 s on 4 vCPUs (Intel Xeon).", "r²SCAN single point (20 atoms, 576 k-points): 63 s on 16 vCPUs (Intel Xeon).", "Together these used 23 vCPU-minutes."]}}